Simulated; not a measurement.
{"material": "amorphous Ti₆₉Bi₃₁ oxide", "nominal_atomic_percent": {"Bi": 10.9, "O": 64.85, "Ti": 24.25}, "how_its_cells_were_made": "The learned potential PET-MAD-S 1.6 cooled 6 melts of about 99 atoms (starting temperature 3400 to 3900 K) at 75 to 87 K/ps, with its pressure corrected to DFT's, to 45% of their starting temperature, and then to 300 K in a few ps. VASP, in r²SCAN+rVV10 without spin, then relaxed each glass's atoms and volume at 0 K. Springs kept the hot anions from pairing. So fast a quench leaves more disorder than a real glass has, and the composition may really crystallise or unmix.", "cell": "Number 4 of 6. One cell's values scatter about the glass's.", "atoms_in_the_cell": {"Bi": 12, "O": 66, "Ti": 24}, "structure": {"method": "A learned potential's quench, last relaxed in r²SCAN+rVV10 by our DFT code.", "cubic_cell_side_angstrom": 11.07, "positions_angstrom": {"Bi": [[4.26, 1.73, 1.54], [7.45, 10.57, 6.73], [1.75, 0.54, 3.57], [4.23, 1.71, 5.58], [9.13, 10.28, 9.87], [0.99, 0.41, 7.14], [5.82, 4.87, 3.93], [6.28, 10.02, 3.34], [9.62, 4.6, 2.99], [8.41, 5.18, 6.94], [9.96, 8.27, 7.14], [3.9, 7.95, 1.73]], "O": [[4.6, 8.32, 7.43], [10.8, 10.05, 2.4], [3.05, 7.23, 5.23], [8.39, 6.36, 2.92], [5.97, 10.84, 8.2], [7.98, 3.92, 4.29], [3.76, 4.11, 4.21], [11.0, 2.33, 7.19], [1.99, 3.67, 10.39], [1.02, 9.75, 11.05], [10.54, 7.56, 0.89], [6.27, 0.98, 5.28], [10.07, 0.18, 8.17], [2.77, 5.68, 1.92], [2.58, 6.99, 8.61], [0.89, 4.28, 4.15], [10.43, 2.51, 10.64], [8.73, 7.1, 5.7], [6.36, 5.91, 0.62], [7.99, 1.07, 9.27], [2.04, 8.44, 2.8], [9.5, 6.51, 8.26], [3.6, 10.04, 0.92], [1.35, 9.89, 5.02], [4.58, 2.73, 10.33], [8.29, 9.31, 3.68], [5.02, 3.8, 1.55], [0.91, 7.44, 6.41], [4.72, 8.55, 3.71], [2.66, 9.48, 9.1], [6.33, 8.72, 1.48], [6.59, 2.04, 2.93], [1.6, 1.81, 5.31], [8.7, 3.31, 1.51], [2.34, 2.65, 2.33], [2.24, 1.32, 0.28], [3.83, 5.56, 10.47], [8.2, 9.19, 8.28], [10.84, 7.66, 3.89], [3.52, 3.09, 7.84], [4.17, 5.71, 7.21], [5.36, 7.88, 9.95], [9.02, 1.11, 4.13], [5.96, 6.54, 5.27], [6.16, 0.93, 0.32], [1.63, 4.72, 6.83], [2.12, 7.54, 0.31], [5.81, 5.17, 8.95], [3.56, 10.95, 6.73], [3.88, 0.66, 3.74], [5.86, 3.78, 5.83], [1.74, 1.08, 8.96], [10.08, 4.52, 5.9], [4.14, 0.45, 9.56], [9.2, 5.34, 10.91], [8.34, 2.12, 6.52], [8.38, 7.95, 10.57], [0.65, 6.18, 10.07], [6.06, 2.56, 8.17], [10.97, 1.72, 2.12], [6.17, 9.35, 5.54], [10.82, 8.48, 9.24], [8.97, 3.69, 8.68], [0.66, 4.42, 1.26], [7.06, 3.22, 10.74], [8.51, 0.51, 1.3]], "Ti": [[4.92, 7.92, 5.53], [7.36, 1.99, 1.31], [9.9, 6.86, 10.25], [4.24, 10.06, 8.09], [9.76, 0.45, 2.57], [4.5, 6.59, 8.95], [1.41, 8.18, 4.65], [0.81, 2.67, 0.68], [0.58, 3.63, 5.89], [9.01, 7.67, 3.96], [2.64, 10.71, 10.64], [9.29, 1.98, 8.0], [7.64, 2.14, 4.73], [2.95, 2.39, 9.42], [2.38, 4.31, 3.09], [8.93, 3.63, 10.57], [2.39, 6.35, 6.84], [5.46, 4.47, 11.0], [5.14, 4.02, 7.55], [1.94, 5.44, 0.16], [0.64, 8.71, 1.5], [6.72, 7.63, 0.14], [6.0, 1.35, 9.53], [1.49, 8.08, 9.74]]}}, "density": {"method": "The volume that VASP's r²SCAN+rVV10 gave after the learned potential's quench.", "known_error": "It was 4% from the measured density (root mean square) in 45 oxide glasses and dense films.", "g_per_cm3": 5.77}, "thermal_conductivity": {"method": "Calculated by the harmonic theory of Allen and Feldman, in r²SCAN+rVV10 without spin, by our plane-wave PAW DFT code. That relaxed the cell's atoms again at its volume, to 0.003 eV/Å, and found its force constants by perturbation theory, at 500 eV and Γ. They were interpolated to 4×4×4 wavevectors, with the long-ranged forces of the Born charges. A mode's diffusivity sums its couplings to the others by the heat flux, and we gave that sum's delta function a Gaussian's standard deviation of 1.1 meV, which is four spacings of the lower half of the modes. The modes have Bose–Einstein statistics, and the structure is frozen at every temperature. Anharmonicity, the long free paths of sound waves, any electrons' heat and a film's interfaces are left out.", "known_error": "It usually reads low, and it failed its check on films. For about 55 bulk oxide glasses at room temperature, it gave a median 0.8 of the measured value, and 0.65 to 1.1 for eight in ten. About a quarter of those were measured as diffusivities, which we multiplied by our own heat capacities. For 19 oxide and nitride films the median was 0.8 too, but that range was 0.5 to 1.6, and it predicted the changes between one laboratory's films no better than assuming none. In–Zn and In–Ga–Zn oxides read 0.45 to 0.75, and no oxide of Hf or Zr could be checked. Other temperatures are nearly unchecked, and the cold values can be much lower still, as Si₃N₄'s was at 100 K.", "at_300_k_w_per_m_k": 0.857, "along_x_y_and_z_at_300_k_w_per_m_k": [0.904, 0.818, 0.848], "by_temperature_w_per_m_k": {"100 K": 0.402, "150 K": 0.575, "200 K": 0.701, "250 K": 0.792, "300 K": 0.857, "400 K": 0.938, "500 K": 0.985, "600 K": 1.01}}, "dielectric_response": {"method": "Perturbation theory in r²SCAN+rVV10 by our DFT code, on a shifted 2×2×2 mesh, with the ions' part from the harmonic modes at Γ. One soft mode can dominate that part in a cell.", "known_error": "These weren't themselves checked against measurements. In 356 oxide cells both constants were a median 2% above those of a method in VASP, whose static constant erred by about 25% against measured oxides. That one was 1.6 to 1.8 times too high for five of nine films with much La or Zr, and only 0.4 to 0.6 of the four highest measured constants, those of Nb₂O₅, SrTa₂O₆, LaLuO₃ and a bismuth borate.", "electronic_dielectric_constant": 5.4, "static_dielectric_constant": 28.5, "mean_born_charges_e": {"Bi": 4.47, "O": -2.68, "Ti": 5.13}}, "run_times": ["r²SCAN+rVV10 relaxation, perturbation theory with a field and Allen–Feldman sums in our DFT code (102 atoms): 627 s on 16 vCPUs (AMD EPYC)."]}